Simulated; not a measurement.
{"formula": "WRu3", "space_group": "Pmmn", "property": "Bader charges", "method": {"name": "r²SCAN, with Bader's analysis of the density", "program": "our DFT code", "known_error": "In our tests on over 100 crystals, our DFT code's and VASP's mean charges of an element differed by 0.01 e in the median, and by about 0.3 e at most, in perchlorates, where our DFT code's match a calculation with all the electrons."}, "notes": ["A Bader charge is not an oxidation state: in a salt it's usually smaller, and in an alloy it also counts how the atoms share the space.", "Our own script averages the atoms' charges, and gives any maximum of the density on a bond between two like atoms of a non-metal or metalloid to those atoms.", "Electrons between the atoms, as in an electride, count as an atom's unless the density has a maximum there.", "The values leave out spin–orbit coupling."], "caution": "The crystal's structure or ground state is in some doubt; see the notes after the results.", "values": {"mean_charges_e": {"W": 0.86, "Ru": -0.29}, "mean_basin_volumes_Å3": {"W": 13.3, "Ru": 14.3}}, "structure": {"origin_choice": 2, "cell": {"a": 4.334, "b": 5.476, "c": 4.739}, "sites": [["W", "2a", 0.25, 0.25, 0.1626], ["Ru", "2b", 0.25, 0.75, 0.1683], ["Ru", "4e", 0.25, 0.0001, 0.6669]], "relaxed_in": "r²SCAN", "starting_structure": "a calculated one from the Alexandria database"}, "ground_state": {"method": "r²SCAN", "program": "our DFT code", "energy_above_hull_meV_per_atom": 16, "magnetic_order": "none"}, "notes_on_the_results": {"notes": ["The remaining notes are on the crystal's structure and ground state.", "The crystal lies 16 meV per atom above another structure of this formula, one from the Materials Project in space group P6_3/mmc."]}, "run_times": {"this_property": ["Our DFT code, r²SCAN single point with Bader charges (8 atoms, 784 k-points): 18 s on 4 vCPUs (AMD EPYC)."]}}